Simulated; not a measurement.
{"formula": "Sc2RuGe2", "space_group": "P4/mbm", "property": "band gap", "method": {"name": "HSE06, without phonons or spin–orbit coupling", "program": "dft", "known_error": "In our tests HSE06 closed several narrow gaps, of up to 0.3 eV, and an optical one of 0.75 eV. A zero can also be false where the real crystal has a lower symmetry."}, "caution": "The crystal's structure or ground state is in some doubt; see the notes after the results.", "structure": {"cell": {"a": 6.567, "c": 3.997}, "sites": [["Sc", "4g", 0.1729, 0.6729, 0], ["Ru", "2b", 0, 0, 0.5], ["Ge", "4h", 0.3651, 0.8651, 0.5]], "relaxed_in": "r²SCAN", "starting_structure": "a calculated one from the Alexandria database"}, "values": {"band_gap_eV": 0.0}, "ground_state": {"method": "r²SCAN", "program": "dft", "energy_above_hull_meV_per_atom": 20, "band_gap_eV": 0.0, "magnetic_order": "none"}, "notes_on_the_results": {"notes": ["The remaining notes are on the crystal's structure and ground state.", "Learned potentials relaxed some other structures of this formula and put them higher, and DFT didn't calculate them, so one may still be lower."]}, "run_times": {"this_property": ["HSE06 single point with band energies (10 atoms, 108 k-points, bands at 9 k-points): 29 s on 16 vCPUs (AMD EPYC)."]}}